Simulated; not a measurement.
{"formula": "Cs2S3", "space_group": "Cmc2_1", "property": "phonon spectrum", "method": {"name": "harmonic phonons by finite displacements in r²SCAN+rVV10", "program": "The DFT code for the forces and phonopy 4.13 for the interpolation, with our own scripts for the force constants and sums", "known_error": "In our tests of r²SCAN on insulators without moments, the highest optical frequency at Γ, without any longitudinal shift, was typically 1.3% from the measured one (91 crystals) and the entropy at 298 K 1.2% (62), with nine in ten within about 6 and 4%, but one soft polar mode was 30% too low."}, "notes": ["The force constants are from frozen waves at 6 distinct wavevectors, on a superlattice that is at least 13 Å across.", "The LO–TO splitting is from Born charges and ε∞ found by perturbation theory with r²SCAN.", "The optical frequencies at Γ are without the shift of the longitudinal modes.", "The sums over the modes are given whether or not the crystal survives to each temperature, and leave out anharmonicity and thermal expansion.", "An instability between the calculated wavevectors could be missed, as could a weak one to a uniform strain.", "The Debye temperature is that of a Debye spectrum with the same mean frequency, and can lie far from the usual one, which rests on the sound waves.", "The dispersion's lines are in the reciprocal axes of the conventional cell, and run from Γ up to the wave that doubles the primitive cell. A point with * is interpolated, which is least sure for the lowest branches, and can make a real mode imaginary. At ζ = 0 the longitudinal modes have their shift for that direction.", "Wavevectors q are in the reciprocal axes of the conventional cell. After ≡ comes the shortest equivalent one.", "The remaining notes are on the crystal's structure and ground state.", "The gap in r²SCAN+rVV10 is typically 20 to 30% too narrow, by our tests."], "structure": {"cell": {"a": 7.619, "b": 11.006, "c": 7.957}, "sites": [["Cs", "4a", 0, 0.0704, 0], ["Cs", "4a", 0, 0.3983, 0.7738], ["S", "4a", 0, 0.2938, 0.3053], ["S", "8b", 0.2204, 0.3346, 0.1599]], "relaxed_in": "r²SCAN+rVV10", "starting_structure": "a measured one from the Crystallography Open Database"}, "values": {"has_imaginary_modes": false, "highest_frequency_cm-1": 466, "optical_frequencies_at_gamma_cm-1": [30, 32, 34, 44, 58, 60, 64, 67, 67, 68, 72, 98, 107, 117, 118, 132, 133, 142, 145, 166, 177, 236, 237, 448, 450, 462, 465], "highest_longitudinal_frequency_at_gamma_cm-1": 466, "frequencies_at_zone_boundary_cm-1": {"q = (1/2, 1/2, 0)": [23, 35, 39, 39, 42, 44, 54, 55, 57, 61, 71, 72, 78, 79, 98, 98, 120, 120, 128, 134, 146, 148, 171, 171, 235, 238, 453, 456, 462, 463], "q = (0, 0, 1/2)": [26, 26, 30, 30, 34, 34, 44, 44, 57, 57, 69, 69, 69, 69, 116, 116, 118, 118, 134, 134, 144, 144, 171, 171, 237, 237, 449, 449, 464, 464], "q = (1/2, 1/2, 1/2)": [30, 30, 38, 38, 46, 46, 53, 53, 61, 61, 73, 73, 77, 77, 99, 99, 120, 120, 130, 130, 147, 147, 171, 171, 236, 236, 454, 454, 462, 462], "q = (1, 0, 0) ≡ (0, 1, 0)": [35, 39, 41, 42, 50, 51, 53, 55, 57, 63, 66, 69, 84, 86, 97, 102, 114, 116, 133, 139, 139, 143, 168, 177, 236, 243, 448, 450, 462, 464], "q = (1, 0, 1/2) ≡ (0, 1, 1/2)": [40, 40, 40, 40, 49, 49, 56, 56, 62, 62, 64, 64, 87, 87, 100, 100, 116, 116, 133, 133, 141, 141, 174, 174, 239, 239, 449, 449, 463, 463]}, "dispersion_cm-1": {"(ζ, 0, 0)": {"ζ = 0": [0, 0, 0, 32, 32, 34, 44, 58, 60, 64, 67, 68, 72, 82, 98, 107, 117, 121, 132, 133, 142, 153, 165, 177, 236, 237, 450, 462, 465, 466], "ζ = 1/2*": [33, 35, 40, 42, 42, 44, 52, 53, 56, 59, 67, 71, 78, 81, 97, 99, 120, 121, 129, 130, 146, 148, 170, 172, 235, 239, 453, 456, 462, 465], "ζ = 1": [35, 39, 41, 42, 50, 51, 53, 55, 57, 63, 66, 69, 84, 86, 97, 102, 114, 116, 133, 139, 139, 143, 168, 177, 236, 243, 448, 450, 462, 464]}, "(0, ζ, 0)": {"ζ = 0": [0, 0, 0, 30, 32, 34, 44, 58, 60, 64, 67, 68, 70, 72, 98, 107, 117, 118, 132, 142, 145, 165, 166, 177, 237, 237, 448, 450, 462, 465], "ζ = 1/2*": [20, 25, 34, 38, 43, 52, 53, 54, 59, 61, 65, 70, 71, 78, 97, 105, 115, 117, 130, 141, 144, 156, 167, 177, 236, 240, 448, 450, 462, 465], "ζ = 1": [35, 39, 41, 42, 50, 51, 53, 55, 57, 63, 66, 69, 84, 86, 97, 102, 114, 116, 133, 139, 139, 143, 168, 177, 236, 243, 448, 450, 462, 464]}, "(0, 0, ζ)": {"ζ = 0": [0, 0, 0, 30, 32, 34, 44, 58, 60, 65, 67, 67, 68, 72, 107, 117, 118, 122, 133, 136, 142, 145, 166, 177, 236, 239, 448, 450, 462, 466], "ζ = 1/4*": [14, 17, 24, 32, 32, 33, 41, 55, 56, 63, 67, 67, 68, 71, 110, 117, 118, 120, 133, 136, 143, 145, 167, 175, 236, 238, 448, 450, 462, 465], "ζ = 1/2": [26, 26, 30, 30, 34, 34, 44, 44, 57, 57, 69, 69, 69, 69, 116, 116, 118, 118, 134, 134, 144, 144, 171, 171, 237, 237, 449, 449, 464, 464]}}, "density_of_states": {"bin_width_cm-1": 25, "percent_of_modes": [2, 19, 21, 8, 10, 13, 6, 1, 0, 7, 0, 0, 0, 0, 0, 0, 0, 2, 11]}, "mean_frequency_cm-1": 146, "mean_frequency_by_element_cm-1": {"Cs": 58, "S": 205}, "debye_temperature_of_the_mean_frequency_K": 280, "widest_gap_cm-1": 205, "branch_groups": [{"branches": 14, "range_cm-1": [0, 88], "kinetic_energy_percent": {"Cs": 77, "S": 23}}, {"branches": 4, "range_cm-1": [97, 122], "kinetic_energy_percent": {"S": 86, "Cs": 14}}, {"branches": 6, "range_cm-1": [128, 177], "kinetic_energy_percent": {"S": 90}}, {"branches": 2, "range_cm-1": [235, 243], "kinetic_energy_percent": {"S": 99}}, {"branches": 4, "range_cm-1": [448, 466], "kinetic_energy_percent": {"S": 100}}], "zero_point_energy_meV_per_atom": 27.2, "vibrational_free_energy_meV_per_atom": {"50 K": 25, "100 K": 17, "200 K": -11, "298 K": -51, "600 K": -216, "1000 K": -493}, "vibrational_entropy_J_per_K_mol_atoms": {"50 K": 9.6, "100 K": 20.3, "200 K": 34.2, "298 K": 43.3, "600 K": 60.1, "1000 K": 72.7}, "isochoric_heat_capacity_J_per_K_mol_atoms": {"50 K": 12.5, "100 K": 18.1, "200 K": 21.9, "298 K": 23.3, "600 K": 24.5, "1000 K": 24.8}, "isochoric_specific_heat_at_298_K_J_per_g_K": 0.322, "mean_on_site_force_constant_N_per_m": {"Cs": 33, "S": 118}, "rms_displacement_along_one_axis_at_298_K_Å": {"Cs": 0.175, "S": 0.173}, "rms_displacement_along_one_axis_at_0_K_Å": {"Cs": 0.051, "S": 0.066}, "rms_displacement_by_axis_at_298_K_Å": {"Cs": {"a": 0.185, "b": 0.159, "c": 0.179}, "S": {"a": 0.166, "b": 0.173, "c": 0.18}}}, "ground_state": {"method": "r²SCAN+rVV10", "program": "dft", "energy_above_hull_meV_per_atom": 0, "magnetic_order": "none"}, "notes_on_the_results": {"notes": ["The zone's boundary is listed only where a wave doubles the cell. The softest mode there has 76% of its kinetic energy on Cs and 24% on S."]}, "run_times": {"this_property": ["r²SCAN+rVV10 single point (10 atoms, 64 k-points): 20 s on 4 vCPUs (AMD EPYC).", "r²SCAN+rVV10 single point, 75 runs: from 7 s (10 atoms, 64 k-points) to 18 s (20 atoms, 32 k-points) on 16 vCPUs, summing to 15 min.", "r²SCAN DFPT permittivity and Born charges with their ground state (10 atoms, 48 k-points, further k-points of its own for the field's response): 23 s on 16 vCPUs (AMD EPYC).", "phonopy, phonon spectrum and thermal properties from given force constants (10 atoms): 2 s on 4 vCPUs (Intel Xeon).", "phonopy, phonon density of states from given force constants (10 atoms): 1 s on 4 vCPUs (Intel Xeon).", "phonopy, phonon dispersion from given force constants (10 atoms): 1 s on 4 vCPUs (Intel Xeon).", "Together these used 4.2 vCPU-hours."]}}